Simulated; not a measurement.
{"material": "A free film of rock salt (Fm-3m) MgO with (210) faces, 19 layers of cations thick, at its crystal's own lattice, bare", "series": ["A free film of rock salt (Fm-3m) MgO with (210) faces, at its crystal's own lattice, bare. What changes is the thickness."], "method": "Plane-wave PAW DFT in VASP 6.6.1, with static nuclei and a 600 eV cutoff, on a neutral periodic film of Mg19O19 with 14 Å of vacuum and a dipole correction. It was cut from the crystal's r²SCAN+rVV10 structure (indexed on a cell of 4.187, 4.187 and 4.187 Å at 90.0°, 90.0° and 90.0°), with a face of 4.187 × 5.128 Å at 65.9°. Energies are on a 2×4 k-mesh that is shifted off Γ. Levels are on a 4×4 one with Γ, which can miss a band's edge, and so are HSE06's energies, as differences from r²SCAN+rVV10's. One-shot HSE06 is HSE06's energy and levels on r²SCAN+rVV10's orbitals, without self-consistency. There is no vibrational energy, substrate or electrode. The learned potential PET-MAD, with an electrostatic term of ours, relaxed 155 arrangements of a face on 1 cut between the layers of cations, with the inside held, and then 10 whole films. With its steps, r²SCAN+rVV10 relaxed 1 structure. No larger cell was searched, and no other phase unless the film fell into it. Every atom was free, with no symmetry. The other functionals' values are single points on that structure and on its crystal's. By our own marks, a film keeps its phase if at most a twentieth of its middle layers' bonds break, as few are new, and as vectors they lie within 0.35 Å of the crystal's on average. A bond that moves by over 1.2 Å counts as broken.", "known_errors": ["r²SCAN+rVV10's bare surface energies, as means over Wulff shapes, against 17 measured on oxides, nearly all by calorimetry on powders: 28% off on average (our mark is 25%), and 7 are too large in size; the changes between them are 79% off (mark 50%), and 37 of 49 go the right way. This missed our marks. The measurements disagree too: monoclinic ZrO2 has 3.45 J/m² by its heat of solution (Radha et al., 2009), and 1.93 by that of adsorbing water (Drazin and Castro, 2015).", "r²SCAN+rVV10's shifts of the outer atoms, against 18 from diffraction on TiO2, Al2O3, MgO and ZnO: 64% off on average (our mark is 40%), and 12 are too large in size; 16 of 18 have the right sign. This missed our marks.", "The crystals' ionisation energies in HSE06, one-shot or self-consistent, against 9 from photoemission on oxides and GaN: 7% off on average (our mark is 10%), and 3 are too large in size; the changes between them are 71% off (mark 50%), and 24 of 27 go the right way. This missed our marks.", "A search with twice the effort, from another seed, found a lower form, by over 0.02 J/m², in 0 of 40 bare films that keep their phase. The largest gain was 0.00 J/m², or 0% of their mean surface energy.", "The records give the forms so found, but a film with no such start may have missed as much.", "In PBEsol, Quantum ESPRESSO's energies for each area differ from VASP's by 1.1% on average, in 82 of our bare films.", "On average over the 12 of our bare MgO films that had both, one-shot HSE06 differs from self-consistent HSE06 by 0.3% in the energy for each area, +0.18 eV (+3.1%) in the ionisation energy and +0.05 eV (+1.3%) in the gap."], "thickness_at_the_crystal's_density_nm": 1.78, "r²SCAN+rVV10_phase": "Of the 66 bonds that its middle has as cut, it has broken 0, and it has made 0 new. As vectors they lie 0.01 Å from the crystal's. The coordination there is 6.0. So it keeps its phase.", "energies": {"about": "The film's energy over that of its crystal, for the area of its two faces, so it's their mean.", "surface_energy_J_per_m2": {"r²SCAN+rVV10": 2.06, "r²SCAN": 1.866, "PBEsol": 1.747, "LDA": 1.939, "one-shot HSE06": 1.739, "spread_as_percent_of_the_main_value": 16}, "the_compound's_usual_phase": "rock salt (Fm-3m)", "the_film's_energy_over_that_phase's_crystal_meV_per_cation": {"r²SCAN+rVV10": 265.3, "r²SCAN": 240.2, "PBEsol": 225.0, "LDA": 249.7, "one-shot HSE06": 223.9}}, "r²SCAN+rVV10_stress": {"about": "The film's stress beyond its crystal's, as the mean of its two faces. It's positive where a face would shrink, and x is along the cell's first axis.", "surface_stress_N_per_m": {"xx": 4.9, "yy": -1.79, "xy": 0.0}}, "levels_eV": {"the_top's_vacuum_over_the_bottom's": {"r²SCAN+rVV10": 0.0, "r²SCAN": 0.0, "PBEsol": 0.0, "LDA": 0.0}, "about_the_edges": "Against the vacuum beside each face. The film's own edges are its last filled and first empty levels, wherever in the film they lie. The crystal's edges are those of the bulk, placed by the mean potential at the middle layers' cations, so they leave out surface states and confinement.", "the_film's_own_edges": {"r²SCAN+rVV10": {"top": {"ionisation_energy": 5.61, "electron_affinity": 1.73}, "bottom": {"ionisation_energy": 5.61, "electron_affinity": 1.73}, "gap": 3.87}, "one-shot HSE06": {"top": {"ionisation_energy": 6.41, "electron_affinity": 1.63}, "bottom": {"ionisation_energy": 6.41, "electron_affinity": 1.63}, "gap": 4.78}}, "the_crystal's_edges": {"r²SCAN+rVV10": {"top": {"ionisation_energy": 5.64, "electron_affinity": -0.11}, "bottom": {"ionisation_energy": 5.64, "electron_affinity": -0.11}, "gap": 5.75}, "one-shot HSE06": {"top": {"ionisation_energy": 6.42, "electron_affinity": -0.18}, "bottom": {"ionisation_energy": 6.42, "electron_affinity": -0.18}, "gap": 6.6}}}, "r²SCAN+rVV10_structure": {"about": "Coordinations are Hoppe's effective ones, with their weighted bond lengths. An anion's charge is Bader's, with its hydrogens'. A face's anions are those down to 1.2 Å under its outer layer of cations.", "space_group_within_0.05_A": "C2/m", "its_cut_leaves_two_like_faces": true, "the_crystal": {"coordination": 6.0, "bond_A": 2.093, "bader_charge_e": 1.67, "anions": ["1 O on 6 cations at 2.09 Å, -1.67 e"]}, "layers_of_cations_from_the_top": {"coordination": [3.9, 4.9, 5.8, 6.0, 6.0, 6.0, 6.0, 6.0, 6.0, 6.0, 6.0, 6.0, 6.0, 6.0, 6.0, 6.0, 5.8, 4.9, 3.9], "bond_A": [2.033, 2.044, 2.093, 2.089, 2.102, 2.087, 2.096, 2.094, 2.093, 2.094, 2.093, 2.094, 2.096, 2.087, 2.102, 2.089, 2.093, 2.044, 2.033], "bader_charge_e": [1.67, 1.66, 1.67, 1.67, 1.67, 1.67, 1.67, 1.67, 1.67, 1.67, 1.67, 1.67, 1.67, 1.67, 1.67, 1.67, 1.67, 1.66, 1.67]}, "spacings_between_them_A": [0.956, 0.731, 1.084, 0.909, 0.929, 0.943, 0.937, 0.934, 0.937, 0.937, 0.934, 0.937, 0.943, 0.929, 0.909, 1.084, 0.731, 0.956], "their_changes_from_the_crystal's_percent": [2.1, -21.9, 15.8, -2.9, -0.7, 0.7, 0.0, -0.3, 0.1, 0.1, -0.3, 0.0, 0.7, -0.7, -2.9, 15.7, -21.9, 2.1], "each_face's_anions_and_any_foreign_ones_inside": {"top": ["1 O on 4 cations at 2.06 Å, -1.66 e", "1 O on 5 cations at 2.04 Å, -1.66 e"], "bottom": ["1 O on 4 cations at 2.06 Å, -1.66 e", "1 O on 5 cations at 2.04 Å, -1.66 e"]}, "cell_A": [[4.187, 0.0, 0.0], [2.093, 4.681, 0.0], [0.0, 0.0, 30.9]], "fractional_positions": {"O": "0.3827 0.2349 0.7733; 0.6979 0.6046 0.7400; 0.9998 0.0007 0.7150; 0.3004 0.3996 0.6809; 0.5986 0.8032 0.6515; 0.9003 0.1998 0.6214; 0.1998 0.6009 0.5908; 0.4997 0.0009 0.5605; 0.7999 0.4006 0.5303; 0.0999 0.8007 0.5000; 0.3999 0.2007 0.4696; 0.7001 0.6004 0.4394; 0.0000 0.0004 0.4092; 0.2995 0.4015 0.3786; 0.6012 0.7982 0.3485; 0.8994 0.2017 0.3191; 0.2000 0.6007 0.2850; 0.5019 0.9967 0.2600; 0.8171 0.3664 0.2267", "Mg": "0.8785 0.2433 0.7705; 0.2026 0.5952 0.7396; 0.4994 0.0014 0.7159; 0.7984 0.4036 0.6809; 0.0991 0.8021 0.6514; 0.4006 0.1993 0.6214; 0.6995 0.6015 0.5909; 0.9999 0.0006 0.5605; 0.2999 0.4007 0.5303; 0.5999 0.8007 0.5000; 0.8999 0.2006 0.4697; 0.1999 0.6007 0.4394; 0.5003 0.9999 0.4091; 0.7992 0.4021 0.3786; 0.1007 0.7992 0.3486; 0.4014 0.1977 0.3191; 0.7003 0.5999 0.2841; 0.9972 0.0062 0.2604; 0.3213 0.3580 0.2295"}}, "run_times": ["a crystal's r²SCAN+rVV10 relaxation in VASP, with steps from PET-MAD (2 atoms): 89 s on 8 vCPUs (AMD EPYC).", "a search of the faces with the learned potential PET-MAD, 2 runs (38 atoms): 74 to 89 s each on 16 vCPUs (Intel Xeon).", "a film's r²SCAN+rVV10 relaxation in VASP, with steps from PET-MAD (38 atoms): 745 s on 16 vCPUs (AMD EPYC).", "a film's single points in VASP, in r²SCAN+rVV10, r²SCAN, PBEsol and the LDA, with Bader's charges by critic2 (38 atoms): 583 s on 16 vCPUs (AMD EPYC).", "a film's one-shot HSE06 single point in VASP, after one in r²SCAN+rVV10 (38 atoms): 585 s on 16 vCPUs (AMD EPYC).", "a crystal's single points in VASP, in r²SCAN+rVV10, r²SCAN, PBEsol and the LDA, with Bader's charges by critic2, 2 runs (2 atoms): 107 to 153 s each on 8 vCPUs (AMD EPYC).", "a crystal's one-shot HSE06 single point in VASP, after one in r²SCAN+rVV10, 2 runs (2 atoms): 71 to 108 s each on 8 vCPUs (AMD EPYC)."]}